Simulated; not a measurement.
{"formula": "Bi2O3", "space_group": "Pccn", "property": "point defect", "of": {"defect": "interstitial Li"}, "method": {"name": "HSE06 supercell at one k-point, with the atoms held where r²SCAN left them after a search in PBEsol, and corrected for its size", "program": "VASP 6.6.1, with our DFT code for the band gap and the permittivities, and pydefect 0.10.1 for the correction", "known_error": "This sort of defect wasn't checked systematically, but donors' levels deeper than 0.1 eV were 0.3 eV from measured ones on average, and anion vacancies' 0.5 eV."}, "notes": ["Charges from +1 to −1 were calculated, in a supercell of 80 atoms whose images lie 11.2 Å apart. There, at one mean-value k-point, away from Γ, VASP relaxed eight defect structures with PBEsol, and then, with r²SCAN, the best at each charge that the defect held. A relaxation stops, often at its first step in the second functional, once it is predicted to gain under 4 meV more in the first or 8 meV in the second, and that gain is counted. One that runs out of steps may have up to 50 meV left. The size correction (after Kumagai and Oba) uses a static permittivity of 15 to 63 by axis.", "Only its likeliest places were calculated, so a lower one may have been missed. Only the nearest neighbours are listed, so longer bonds may be left out.", "A shallow level's depth isn't the hybrid's own, since the model takes its mass and permittivity from the study in r²SCAN. In such a compound of Bi, HSE06's gap may be too wide as well as too narrow, and the levels' depths err with it."], "caution": "Some of these results are doubtful; see the notes after them.", "values": {"host_band_gap_eV": 3.27, "stable_charges": [1, 0], "transition_levels": [{"charges": "+1/0", "above_valence_band_eV": 3.26, "below_conduction_band_eV": 0.01, "kind": "shallow donor"}]}, "structure": {"cell": {"a": 5.118, "b": 12.689, "c": 5.602}, "sites": [["Bi", "8e", 0.0418, 0.1261, 0.1823], ["O", "4c", 0.25, 0.25, 0.4902], ["O", "8e", 0.1256, 0.0575, 0.8343]], "relaxed_in": "r²SCAN", "starting_structure": "a measured one from the Crystallography Open Database"}, "ground_state": {"method": "r²SCAN", "program": "our DFT code", "energy_above_hull_meV_per_atom": 0, "magnetic_order": "none"}, "notes_on_the_results": {"notes": ["VASP then ran HSE06 on two of the defect's structures and on the perfect cell, with the atoms held. Those are the states that were stable in r²SCAN or might become so, and the hybrid hasn't tested any other charge. The valence-band top is the perfect cell's highest level, moved by r²SCAN's step from its k-point to the true top, and the gap of 3.3 eV is HSE06's by our DFT code. These values leave out spin–orbit coupling, which narrows the ground state's gap by 0.09 eV.", "As the Fermi level rises through the gap, the defect's charge goes from +1 to 0. (+1/0) is shallow: no deeper state of its electron was found, and a hydrogen-like model with a calculated band mass of 0.59 free-electron masses binds it by roughly 0.014 eV. No negative state was found to be stable in the gap.", "Counting from the valence-band top, the study from r²SCAN's energies, in the same gap, has (+1/0) shallow, about 0.014 eV from the conduction-band bottom by a hydrogen-like model.", "At a charge of +1, it has 4 O at 1.94 to 2.03 Å.", "In HSE06 some of the charge is in a band at a charge of 0, so that state is left out.", "These further numbers aren't settled. A state at a charge of 0 isn't counted, since some of the charge is in a band. If it is counted, then by HSE06's own states, at +1 and 0, (+1/0) lies 0.18 eV inside the conduction band. The energy of so spread an electron depends on the cell. At its one k-point, the perfect crystal's lowest empty level lies 0.32 eV above the conduction-band bottom, and the electron gains up to 0.09 eV by exchange with itself.", "Another form of this crystal is 3 meV per atom lower, so this one may be unstable to a distortion that this supercell can't hold.", "The remaining notes are on the crystal's structure and ground state.", "Without spin–orbit coupling, a wide gap in r²SCAN of an oxide of Bi is typically within about 10% of the measured edge of absorption."]}, "run_times": {"this_property": ["Our DFT code, r²SCAN single point (20 atoms, 24 k-points): 14 s on 4 vCPUs (AMD EPYC).", "Our DFT code, HSE06 single point (20 atoms, 24 k-points): 51 s on 16 vCPUs (AMD EPYC).", "Our DFT code, r²SCAN single point with band energies (20 atoms, 64 k-points, bands at 4 k-points): 18 s on 4 vCPUs (AMD EPYC).", "Our DFT code, r²SCAN DFPT Γ-point phonons, permittivity and Born charges with their ground state (20 atoms, 48 k-points, further k-points of its own for the field's response): 1.7 min on 16 vCPUs (AMD EPYC).", "Our DFT code, r²SCAN DFPT Γ-point phonons with their ground state (20 atoms, 168 k-points): 2.4 min on 16 vCPUs (AMD EPYC).", "pydefect, finite-size charge corrections, 9 runs: 2 to 3 s each on 4 vCPUs, summing to 21 s.", "Its runs, timed or not, include those on the perfect crystal, and the semilocal search for the defect's structures."]}}